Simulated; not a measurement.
{"formula": "Ni2Ir", "space_group": "Cm", "property": "magnetocrystalline anisotropy and orbital moments", "method": {"name": "r²SCAN with spin–orbit coupling, in the projected form, by second variation, summed by tetrahedra, without the spins' canting", "program": "dft", "known_error": "On 20 ferromagnetic metals in our tests, given their measured structures and orders, it had the measured easy direction for 16 and the anisotropy constant within a factor of two for 10, but another order can reverse its sign. r²SCAN has no unique form for spins that can tilt. On 60 random magnets with small cells, in the DFT code but with smearing, older PAW data and coarser k-meshes, the spin–orbit part in its multicollinear form, which we trust less, differed from the projected form's by a median of 21%, and had the other sign for 6."}, "notes": ["The anisotropy field is 2K/M, the magnetic hardness is √(K/μ₀M²), and the bound on the energy product is for a coercivity as large as that field.", "With so heavy an element, second variation can be a third off a self-consistent result.", "The anisotropy is for 0 K, and includes the dipolar energy. We haven't tested the orbital moments against measurements.", "An element's sites are numbered as they come in the structure.", "The remaining notes are on the crystal's structure and ground state.", "r²SCAN can give a metal moments that are too large, or that the real one lacks, and can choose the wrong order."], "structure": {"cell": {"a": 9.392, "b": 2.632, "c": 6.056, "beta": 104.7}, "sites": [["Ni", "2a", 0, 0, 0], ["Ni", "2a", 0.0542, 0, 0.6141], ["Ni", "2a", 0.3353, 0, 0.6705], ["Ni", "2a", 0.6674, 0, 0.3463], ["Ir", "2a", 0.3896, 0, 0.2846], ["Ir", "2a", 0.7194, 0, 0.9409]], "relaxed_in": "r²SCAN", "starting_structure": "a calculated one from the Alexandria database"}, "values": {"anisotropy_constant_MJ_per_m3": 7.75, "anisotropy_energy_meV_per_magnetic_atom": 0.58, "easy_axis": "[1 0 −1]", "hard_axis": "b", "direction_is_clear_of_the_k_point_error": true, "anisotropy_field_T": 26, "magnetic_hardness_parameter": 4.25, "bound_on_the_energy_product_kJ_per_m3": 107, "spin_magnetisation_T": 0.73, "orbital_moments_μB": {"spins along [1 0 −1]": {"Ni1": 0.063, "Ni2": 0.044, "Ni3": 0.071, "Ni4": 0.058, "Ir1": 0.053, "Ir2": 0.045}, "spins along [102]": {"Ni1": 0.019, "Ni2": 0.066, "Ni3": 0.045, "Ni4": 0.037, "Ir1": 0.124, "Ir2": 0.117}}}, "ground_state": {"method": "r²SCAN", "program": "dft", "energy_above_hull_meV_per_atom": 61, "magnetic_order": "ferromagnetic"}, "notes_on_the_results": {"notes": ["Spin–orbit coupling is added to the collinear state by second variation. In r²SCAN the spin moments within atomic spheres are Ni1 0.93, Ni2 0.74, Ni3 0.96, Ni4 0.94, Ir1 0.61, Ir2 0.62 μB. The magnetic atoms are taken to be those of Ni1, Ni2, Ni3, Ni4, Ir1 and Ir2.", "The easiest direction is [1 0 −1]. Spins along [102] cost 0.58 meV per magnetic atom more, and along b, the hardest, 0.95. The barrier between the first two is K = 7.75 MJ/m³, to within about 0.31 from the k-points and how they are summed.", "In meV per magnetic atom, the energy along [102] less that along [1 0 −1] is made of +0.63 from spin–orbit coupling in second variation with smearing, −0.05 from removing the smearing and +0.00 from the dipolar fields between the atoms (without a sample's shape). Half the change in each element's spin–orbit energy is Ni −0.16, Ir +0.94. That splits what two elements cause together equally between them, and would add up to the first part if second order were exact.", "Orbital moments are means over a site's atoms, projected on orthogonalised (Löwdin) atomic orbitals, in second variation, and positive where parallel to the atom's spin.", "The dipolar part is summed over the spin density of the run without spin–orbit coupling. It leaves out each atom's field on itself, taking an atom to be all the points that lie nearest to it.", "In its projected form, r²SCAN sees the spin density only along the direction that is being tested, so a tilt of the spins away from that direction has no exchange field. Symmetry lets the spins cant when they lie along some of these directions. The projected form leaves out the energy of that canting, which can exceed the whole anisotropy, and reverse its sign.", "The finest k-mesh has 12,960 points. The directions' energies are summed on it by tetrahedra, which have no smearing but converge more slowly with the k-mesh. The density, the spin and orbital moments and the elements' shares have a Gaussian smearing of 0.1 eV. The PAW data and the cutoff, of 627 eV, are the defaults of the DFT code.", "The remaining notes are on the crystal's structure and ground state.", "Another structure of this formula, one from Alexandria in space group Cmcm, lies 14 meV per atom below the crystal."]}, "run_times": {"this_property": ["r²SCAN single point (6 atoms, 480 k-points, spin-polarised): 33 s on 8 vCPUs (Intel Xeon).", "NumPy and SciPy, dipolar sum over the spin density: 2 s on 8 vCPUs (Intel Xeon).", "r²SCAN single point with force-theorem magnetic anisotropy, continued from the converged state, 2 runs (6 atoms, 480 k-points, spin-polarised): 5.2 min (3,840-point k-mesh for the non-self-consistent bands) and 14 min (12,960-point k-mesh for the non-self-consistent bands) on 8 vCPUs (Intel Xeon).", "Together these used 2.7 vCPU-hours."]}}